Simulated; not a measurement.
{"formula": "Hg2CdS3", "space_group": "Cc", "property": "orbital make-up of the electronic states", "method": {"name": "r²SCAN+rVV10, with Löwdin's projections of the states", "program": "our DFT code", "known_error": "In our tests on 61 crystals, our DFT code and VASP agreed within 0.05 eV on a centre and 1 point on a share nine times in ten, but another choice of orbitals often changes a share by 10 to 60% of itself, and typically moves a centre by 0.1 eV, or by 0.3 for an early metal's d and 0.7 for a metal's p."}, "notes": ["Our DFT code projects the states on free atoms' orbitals, made orthogonal by Löwdin's method, and our own script averages over energy, so counts and shares are approximate.", "A shell's centre is the mean energy of the middle 80% of its filled states, over all its element's atoms, and its marks are the means around their 10% and 90% points. Its count includes its share of the bonds, so a formally empty shell has one too.", "In our tests against measurement (in arXiv:1505.05245 and arXiv:2007.11150), r²SCAN put the d states of Zn and Cd 1.6 to 3.2 eV too high.", "Energies are from the valence-band top, and states are counted down to −17 eV. A shell may have gaps between its marks, so its centre is a mean and needn't be a level. Weight in a distant band can pull a mark far out, and the centre too.", "The shares of the highest filled and the lowest empty state are means over any states that are degenerate with them. Those within 0.3 eV can differ, since a flatter band nearby can outweigh that state.", "These states are calculated without spin–orbit coupling, which would split Hg 5d, and could mix or swap the make-up of the band edges.", "The remaining notes are on the crystal's structure and ground state.", "The ground state's two gaps alone don't show whether spin–orbit coupling has inverted the bands."], "caution": "Some of these results are doubtful; see the notes after them.", "values": {"filled_shells": {"Hg 5d": {"electrons_per_atom": 10.0, "centre_eV": -6.34, "lower_mark_eV": -6.8, "upper_mark_eV": -4.6}, "Cd 4d": {"electrons_per_atom": 10.0, "centre_eV": -7.95, "lower_mark_eV": -8.1, "upper_mark_eV": -7.3}, "S 3p": {"electrons_per_atom": 5.1, "centre_eV": -2.52, "lower_mark_eV": -6.2, "upper_mark_eV": -0.8}}, "shares_within_0.3_eV_of_the_valence_band_top_percent": {"S 3p": 85, "Hg 5d": 11, "Cd 4d": 2, "the rest": 2}, "shares_within_0.3_eV_of_the_conduction_band_bottom_percent": {"S 3p": 16, "Hg 5d": 1, "the rest": 83}, "shares_of_the_highest_filled_state_percent": {"S 3p": 85, "Hg 5d": 11, "Cd 4d": 2, "the rest": 1}, "shares_of_the_lowest_empty_state_percent": {"S 3p": 2, "the rest": 98}}, "structure": {"cell": {"a": 7.199, "b": 12.47, "c": 7.207, "beta": 109.51}, "sites": [["Hg", "4a", 0.0004, 0.0829, 0.0005], ["Hg", "4a", -0.0001, 0.2512, 0.4999], ["Cd", "4a", 0.0006, 0.4166, 0.0011], ["S", "4a", 0.1238, 0.2509, 0.8758], ["S", "4a", 0.1239, 0.4184, 0.3735], ["S", "4a", 0.1274, 0.084, 0.3764]], "relaxed_in": "r²SCAN+rVV10", "starting_structure": "a calculated one from the Alexandria database"}, "ground_state": {"method": "r²SCAN+rVV10", "program": "our DFT code", "energy_above_hull_meV_per_atom": 32, "magnetic_order": "none"}, "notes_on_the_results": {"notes": ["At the conduction-band bottom the band is so light that few k-points lie near it, so the shares within 0.3 eV of it may be off by 10 points.", "The rest of the states lies in shells that aren't named, such as most elements' outer s, or in no orbital, as between the atoms. At the conduction-band bottom it is so large that the named shells are a poor description. Most metals' empty p shells aren't projected on, so their neighbours' counts and shares take in part of that weight.", "The remaining notes are on the crystal's structure and ground state.", "In r²SCAN+rVV10, a gap as narrow as this crystal's is often half the real one, or less."]}, "run_times": {"this_property": ["Our DFT code, r²SCAN+rVV10 single point with density of states (12 atoms, 5×5×5 k-mesh, 800-point k-mesh for the density of states): 1.9 min on 16 vCPUs (Intel Xeon)."]}}